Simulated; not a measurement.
{"formula": "Ba2TmReO6", "space_group": "Fm-3m", "property": "plasma frequency and Fermi velocity", "method": {"name": "r²SCAN", "program": "Our DFT code and BoltzTraP2 26.3.1", "known_error": "In our tests on 28 metals, its plasma frequencies missed the measured ones by 13% in the median and were mostly too high, most of all in the magnets Fe and FeSn, at 1.7 and 2.6 times the measured."}, "notes": ["BoltzTraP2 interpolated the bands from 56 irreducible k-points. The sums over the Fermi surface are at 300 K, without spin–orbit coupling. The plasma frequency is Drude's, unscreened. All electrons are taken to have one mean free path λ, which isn't calculated. Correlations that make electrons heavier are left out.", "These are the figures of the magnetic order that is given, and can change much with that order.", "The remaining notes are on the crystal's structure and ground state.", "Tm is calculated as trivalent, with its 4f electrons held in the core, so their moment and levels are left out. Its PAW file is pslibrary's, regenerated with an added f projector that was set by agreement with VASP.", "Without a U, r²SCAN can turn an insulating oxide or halide with moments into a metal.", "The ground state's values with spin–orbit coupling are our DFT code's without it, plus the changes that VASP finds in r²SCAN, since our DFT code can't add it with our PAW files that hold 4f electrons in the core.", "The magnetic orders were compared without spin–orbit coupling, which is strong on Re, and can change which is lowest.", "r²SCAN can give a metal moments that are too large, or that the real one lacks, and can choose the wrong order."], "caution": "The crystal's structure or ground state is in some doubt; see the notes after the results.", "values": {"plasma_frequency_eV": 1.87, "rms_fermi_velocity_1e5_m_per_s": 2.21, "resistivity_times_mean_free_path_1e-16_ohm_m2": 33.0, "spin_polarisation_of_current_percent": 100}, "structure": {"cell": {"a": 8.321}, "sites": [["Ba", "8c", 0.25, 0.25, 0.25], ["Tm", "4a", 0, 0, 0], ["Re", "4b", 0.5, 0.5, 0.5], ["O", "24e", 0.2634, 0, 0]], "relaxed_in": "r²SCAN", "starting_structure": "a calculated one from the Materials Project"}, "ground_state": {"method": "r²SCAN", "program": "our DFT code", "energy_above_hull_meV_per_atom": 0, "magnetic_order_without_4f_moments": "ferromagnetic", "kind_of_order_is_decided_in_this_method": false}, "notes_on_the_results": {"notes": ["The mean plasma frequency is 1.87 eV for the majority spin and 0.00 eV for the minority spin, which add in squares. In these sums the two spins have 0.39 and 0.00 states per eV and atom. With one relaxation time, the current's spin polarisation is 100%, in favour of the majority spin.", "The remaining notes are on the crystal's structure and ground state.", "The magnetic order is undecided, since the lowest states are too close to rank with confidence.", "The Re ions lie on a symmetry axis and, by a rough count from the net moment, may have their d level partly filled. Uniform strains that split it led to no clearly lower state, but no run started from a Jahn–Teller distortion that alternates from ion to ion. So r²SCAN could have missed a gap that needs such a distortion, or an order of the orbitals or charges.", "Spin–orbit coupling takes the ground state's density of states at the Fermi level from 0.40 to 0.24 per eV per atom."]}, "run_times": {"this_property": ["Our DFT code, r²SCAN single point with band energies (10 atoms, 9×9×9 k-mesh, bands at 29 k-points, spin-polarised): 27 s on 4 vCPUs (AMD EPYC).", "Our DFT code, r²SCAN single point with band energies, 2 runs (10 atoms, 9×9×9 k-mesh, spin-polarised): 14 s (bands at 56 k-points) and 24 s (bands at 320 k-points) on 16 vCPUs (AMD EPYC).", "BoltzTraP2, band interpolation and Boltzmann transport, 2 runs (10 atoms, 3 bands): 4 s (29 irreducible k-points) and 4 s (56 irreducible k-points) on 4 vCPUs (AMD EPYC).", "Together these used 12 vCPU-minutes."]}}